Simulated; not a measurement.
{"formula": "Ca3Al2Si3O12", "space_group": "Ia-3d", "property": "relaxed structure and ground state", "method": {"name": "HSEsol", "program": "dft", "in_general": "The crystal is relaxed with density functional theory in a plane-wave PAW code, using HSEsol, a hybrid of PBEsol with a quarter of exact exchange at short range, with spin. DFT starts from a learned potential's guess (PET-MAD or PET-OMat) where that lies near the starting structure, and from the starting structure too where the guess goes far. A few collinear magnetic orders are tried wherever a moment survives, and the relaxation keeps the starting symmetry unless such an order lowers it. All this is at 0 K, for perfectly ordered crystals, without zero-point energy, spin–orbit coupling, a Hubbard U or long-range dispersion forces. Here r²SCAN relaxes each crystal first and searches its magnetic orders. HSEsol then relaxes it again on a coarser k-mesh, and its energy is corrected to the usual mesh by the change that r²SCAN shows between the two. In HSE06, where we tested it, that leaves an error of about 2 meV per atom in an insulator, and up to 20 in a metal. Where both functionals give a crystal no moments and a gap of over 0.15 eV, and r²SCAN shows that the coarser mesh displaces its structure, that is corrected in the same way.", "caveats": ["HSEsol keeps HSE06's screening length, which HSE06's authors chose partly by its agreement with 13 solids' measured band gaps, and this crystal may have been among them."]}, "structure": {"cell": {"a": 11.764}, "sites": [["Ca", "24c", 0.125, 0, 0.25], ["Al", "16a", 0, 0, 0], ["Si", "24d", 0.375, 0, 0.25], ["O", "96h", 0.0381, 0.0455, 0.6511]], "relaxed_in": "HSEsol", "starting_structure": "a measured one from the Crystallography Open Database", "before_relaxation": {"space_group": "Ia-3d", "cell": {"a": 11.847}, "sites": [["Ca", "24c", 0.125, 0, 0.25], ["Al", "16a", 0, 0, 0], ["Si", "24d", 0.375, 0, 0.25], ["O", "96h", 0.0382, 0.0453, 0.6514]]}}, "values": {"volume_Å3_per_atom": 10.17, "density_g_per_cm3": 3.68, "formation_energy_eV_per_atom": -3.258, "band_gap_eV": 7.12, "least_direct_gap_eV": 7.12, "magnetic_order": "none"}, "measured": ["Measured at 293 K: a = 11.847 Å (Geiger and Armbruster, American Mineralogist 82, 740, 1997; COD 9001868). The relaxed volume is 2.1% smaller. In the measured cell, the relaxed fractional coordinates put every atom within 0.01 Å of its measured place."], "notes_on_the_results": {"notes": ["Relaxed Ca₃Al₂Si₃O₁₂: space group Ia-3d, 80 atoms in the primitive cell, 10.17 Å³ per atom, 3.68 g/cm³", "Neighbours: Ca has 8 O (4 at 2.31 and 4 at 2.47 Å). Al has 6 O at 1.91 Å [AlO₆ octahedron]. Si has 4 O at 1.64 Å [SiO₄ tetrahedron, angles 103 to 113°]. O has 1 Si at 1.64 Å, 1 Al at 1.91 Å (Si–O–Al 136°) and 2 Ca at 2.31 and 2.47 Å. The shortest Ca–Si distance is 2.94 Å, Ca–Al 3.29 Å, Al–Si 3.29 Å, Ca–Ca 3.60 Å and Si–Si 3.60 Å.", "Formation energy: −3.258 eV per atom, from fcc Ca (space group Fm-3m), fcc Al (space group Fm-3m), Si (space group Fd-3m) and O₂ molecules.", "Magnetism: no moments.", "r²SCAN had relaxed the crystal to 10.39 Å³ per atom.", "Band gap (HSEsol): 7.12 eV, direct, at Γ. On this structure r²SCAN's gap is 6.01 eV, and direct."]}, "run_times": {"this_calculation": ["The learned potential PET-MAD, first guess at the structure, which DFT may not use (80 atoms): 11 s on 4 vCPUs (Intel Xeon).", "r²SCAN single point, 3 runs (80 atoms): from 16 s (2×2×2 k-mesh) to 98 s (3×3×3 k-mesh, spin-polarised) on 4 vCPUs (Intel Xeon), summing to 3.1 min.", "r²SCAN single point (80 atoms, 4×4×4 k-mesh): 18 s on 16 vCPUs (AMD EPYC).", "r²SCAN relaxation (80 atoms, 3×3×3 k-mesh, 4 steps): 10 s on 16 vCPUs (AMD EPYC).", "HSEsol relaxation (80 atoms, 2×2×2 k-mesh, 5 steps): 5.3 min on 32 vCPUs (AMD EPYC).", "r²SCAN single point with band energies, 3 runs (80 atoms, 3×3×3 k-mesh): from 10 s (bands at 2 k-points) to 22 s (bands at 8 k-points) on 16 vCPUs, summing to 51 s.", "HSEsol single point (80 atoms, 2×2×2 k-mesh): 2.8 min on 16 vCPUs (AMD EPYC).", "Together these used 4.2 vCPU-hours."]}}